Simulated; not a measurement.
{"formula": "Ca3Sn2Si4O14", "space_group": "C2/c", "property": "band gap", "method": {"name": "HSE06, without phonons or spin–orbit coupling, but for the values that name the coupling", "program": "dft", "known_error": "In our tests on crystals other than halides to which it gave 4 to 6 eV, HSE06 missed 14 measured band gaps by 0.4 eV on average, nearly always too narrow, and 28 edges of absorption by as much, either way."}, "notes": ["The change that spin–orbit coupling makes to the gap is from HSE06 made self-consistent with it.", "Coordinates of k are in the reciprocal axes of the conventional cell."], "caution": "The crystal's structure or ground state is in some doubt; see the notes after the results.", "structure": {"cell": {"a": 16.201, "b": 7.457, "c": 11.415, "beta": 119.66}, "sites": [["Ca", "4e", 0, 0.3343, 0.25], ["Ca", "8f", 0.2357, 0.0171, 0.5068], ["Sn", "4a", 0, 0, 0], ["Sn", "4e", 0, 0.8069, 0.25], ["Si", "8f", 0.1262, 0.3859, 0.0812], ["Si", "8f", 0.1947, 0.2664, 0.7078], ["O", "8f", 0.0495, 0.253, 0.0849], ["O", "8f", 0.071, 0.0065, 0.397], ["O", "8f", 0.1057, 0.4835, 0.9453], ["O", "8f", 0.1125, 0.1174, 0.6701], ["O", "8f", 0.1518, 0.468, 0.705], ["O", "8f", 0.2287, 0.2709, 0.128], ["O", "8f", 0.2498, 0.2641, 0.6254]], "relaxed_in": "r²SCAN", "starting_structure": "a calculated one from the Materials Project"}, "values": {"band_gap_eV": 4.35, "gap_type": "direct", "valence_top_at": "Γ", "conduction_bottom_at": "Γ", "least_direct_gap_eV": 4.35, "band_gap_with_spin_orbit_eV": 4.35, "least_direct_gap_with_spin_orbit_eV": 4.35}, "ground_state": {"method": "r²SCAN", "program": "dft", "energy_above_hull_meV_per_atom": 75, "band_gap_eV": 3.61, "band_gap_with_spin_orbit_eV": 3.61, "magnetic_order": "none"}, "notes_on_the_results": {"notes": ["The valence bands are as high at a point near k = (1, 0.27, 0), to within 0.01 eV.", "The remaining notes are on the crystal's structure and ground state.", "Learned potentials relaxed some other structures of this formula and put them higher, and DFT didn't calculate them, so one may still be lower."]}, "run_times": {"this_property": ["HSE06 single point with band energies, 2 runs (46 atoms, 12 k-points): 31 s (bands at 1 k-point) and 35 s (bands at 6 k-points) on 16 vCPUs (AMD EPYC).", "HSE06+SOC single point with band energies (46 atoms, 12 k-points, bands at 1 k-point): 3.0 min on 32 vCPUs (Intel Xeon).", "Together these used 1.9 vCPU-hours."]}}